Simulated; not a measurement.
{"material": "amorphous Hf₃₁La₂₄Sr₂₄Al₂₁ oxide", "nominal_atomic_percent": {"Al": 8.28, "Hf": 12.23, "La": 9.47, "O": 60.55, "Sr": 9.47}, "how_its_cells_were_made": "The learned potential PET-MAD-S 1.6 cooled 6 melts of about 101 atoms (starting temperature 4200 to 4500 K) at 93 to 99 K/ps, with its pressure corrected to DFT's, to 45% of their starting temperature, and then to 300 K in a few ps. VASP, in r²SCAN+rVV10 without spin, then relaxed each glass's atoms and volume at 0 K. Springs kept the hot anions from pairing. So fast a quench leaves more disorder than a real glass has, and the composition may really crystallise or unmix.", "cell": "Number 1 of 6. One cell's values scatter about the glass's.", "atoms_in_the_cell": {"Al": 8, "Hf": 12, "La": 10, "O": 60, "Sr": 9}, "structure": {"method": "A learned potential's quench, last relaxed in r²SCAN+rVV10 by our DFT code.", "cubic_cell_side_angstrom": 11.352, "positions_angstrom": {"Al": [[1.11, 4.12, 2.14], [7.98, 9.52, 8.55], [2.96, 0.23, 7.68], [8.41, 8.86, 11.21], [1.25, 4.7, 5.06], [2.12, 10.17, 11.22], [7.75, 4.33, 1.48], [5.96, 0.45, 9.43]], "Hf": [[8.41, 0.96, 1.14], [3.91, 5.49, 9.44], [7.93, 5.58, 4.43], [1.11, 2.64, 7.79], [2.52, 7.34, 0.48], [6.31, 7.89, 5.78], [11.08, 7.77, 5.25], [2.91, 1.89, 4.23], [6.71, 2.43, 3.86], [9.94, 3.51, 9.98], [1.49, 4.41, 10.59], [8.8, 10.77, 5.65]], "La": [[4.85, 4.53, 6.14], [3.43, 8.9, 3.54], [11.11, 9.53, 1.94], [6.55, 3.25, 10.21], [8.35, 2.49, 7.0], [10.38, 2.32, 3.99], [4.14, 4.41, 2.12], [4.78, 0.27, 1.6], [6.05, 7.14, 1.44], [10.3, 6.01, 1.08]], "O": [[2.32, 4.16, 8.49], [9.8, 9.47, 4.51], [2.9, 1.6, 6.37], [2.92, 4.09, 4.69], [6.84, 5.92, 6.2], [6.1, 1.15, 11.08], [6.93, 0.65, 2.56], [2.05, 6.3, 9.97], [1.76, 5.44, 1.18], [0.67, 2.68, 9.96], [1.11, 1.2, 3.88], [9.27, 8.93, 9.65], [7.69, 0.97, 5.03], [4.78, 2.28, 3.09], [0.99, 8.79, 3.97], [7.1, 8.31, 7.66], [3.74, 6.93, 2.16], [2.32, 2.88, 2.3], [1.31, 0.62, 8.15], [6.93, 9.79, 5.37], [2.33, 9.24, 1.41], [9.19, 1.79, 10.79], [5.81, 2.59, 5.71], [6.13, 4.59, 0.89], [4.42, 6.81, 10.93], [0.39, 10.55, 11.21], [10.95, 5.32, 10.11], [6.12, 4.51, 3.77], [9.56, 6.52, 5.07], [0.26, 4.54, 3.56], [8.35, 5.65, 2.42], [5.47, 4.47, 8.62], [5.37, 9.33, 2.07], [3.68, 0.02, 3.95], [4.44, 6.83, 8.06], [7.07, 7.77, 10.83], [6.77, 10.29, 9.5], [4.42, 7.77, 5.36], [0.54, 3.43, 6.04], [3.49, 4.08, 10.98], [10.08, 0.63, 2.16], [11.34, 3.65, 0.89], [8.13, 2.82, 2.22], [4.42, 0.14, 8.63], [8.28, 10.43, 0.61], [1.19, 6.37, 5.57], [8.43, 3.61, 4.84], [3.05, 10.15, 6.7], [8.65, 4.49, 11.34], [10.42, 2.47, 8.17], [10.22, 0.84, 5.74], [8.81, 10.73, 7.61], [0.11, 8.62, 6.96], [6.95, 7.4, 3.94], [9.21, 8.15, 1.3], [6.76, 1.63, 8.43], [8.4, 4.04, 8.77], [2.53, 8.86, 10.16], [2.98, 0.28, 0.16], [0.44, 7.67, 0.55]], "Sr": [[5.34, 0.2, 6.08], [0.92, 10.85, 5.62], [0.15, 7.83, 9.44], [7.62, 9.6, 2.97], [4.92, 8.78, 9.47], [0.91, 1.4, 0.83], [10.49, 0.14, 9.29], [2.6, 7.84, 6.98], [7.35, 6.21, 8.72]]}}, "density": {"method": "The volume that VASP's r²SCAN+rVV10 gave after the learned potential's quench.", "known_error": "It was 4% from the measured density (root mean square) in 45 oxide glasses and dense films.", "g_per_cm3": 6.24}, "thermal_conductivity": {"method": "Calculated by the harmonic theory of Allen and Feldman, in r²SCAN+rVV10 without spin, by our plane-wave PAW DFT code. That relaxed the cell's atoms again at its volume, to 0.003 eV/Å, and found its force constants by perturbation theory, at 500 eV and Γ. They were interpolated to 4×4×4 wavevectors, with the long-ranged forces of the Born charges. A mode's diffusivity sums its couplings to the others by the heat flux, and we gave that sum's delta function a Gaussian's standard deviation of 0.99 meV, which is four spacings of the lower half of the modes. The modes have Bose–Einstein statistics, and the structure is frozen at every temperature. Anharmonicity, the long free paths of sound waves, any electrons' heat and a film's interfaces are left out.", "known_error": "It usually reads low, and it failed its check on films. For about 55 bulk oxide glasses at room temperature, it gave a median 0.8 of the measured value, and 0.65 to 1.1 for eight in ten. About a quarter of those were measured as diffusivities, which we multiplied by our own heat capacities. For 19 oxide and nitride films the median was 0.8 too, but that range was 0.5 to 1.6, and it predicted the changes between one laboratory's films no better than assuming none. In–Zn and In–Ga–Zn oxides read 0.45 to 0.75, and no oxide of Hf or Zr could be checked. Other temperatures are nearly unchecked, and the cold values can be much lower still, as Si₃N₄'s was at 100 K.", "at_300_k_w_per_m_k": 0.708, "along_x_y_and_z_at_300_k_w_per_m_k": [0.716, 0.723, 0.685], "by_temperature_w_per_m_k": {"100 K": 0.394, "150 K": 0.52, "200 K": 0.607, "250 K": 0.667, "300 K": 0.708, "400 K": 0.758, "500 K": 0.784, "600 K": 0.8}}, "dielectric_response": {"method": "Perturbation theory in r²SCAN+rVV10 by our DFT code, on a shifted 2×2×2 mesh, with the ions' part from the harmonic modes at Γ. One soft mode can dominate that part in a cell.", "known_error": "These weren't themselves checked against measurements. In 356 oxide cells both constants were a median 2% above those of a method in VASP, whose static constant erred by about 25% against measured oxides. That one was 1.6 to 1.8 times too high for five of nine films with much La or Zr, and only 0.4 to 0.6 of the four highest measured constants, those of Nb₂O₅, SrTa₂O₆, LaLuO₃ and a bismuth borate.", "electronic_dielectric_constant": 3.69, "static_dielectric_constant": 18.5, "mean_born_charges_e": {"Al": 2.63, "Hf": 4.53, "La": 4.05, "O": -2.31, "Sr": 2.51}}, "run_times": ["r²SCAN+rVV10 relaxation, perturbation theory with a field and Allen–Feldman sums in our DFT code (99 atoms): 606 s on 16 vCPUs (AMD EPYC)."]}